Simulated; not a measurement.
{"film": "amorphous In–Ga–Zn oxide (In:Ga:Zn = 5:1:3)", "defect": "one added F", "series": "Added F atoms in amorphous In–Ga–Zn oxide (In:Ga:Zn = 5:1:3), from site to site", "method": "Plane-wave PAW DFT in our DFT code, at the one k-point (¼, ¼, ¼) and at the film's own fixed lattice. r²SCAN found the structures, with the middle of a smooth cutoff at 330 eV in the searches and then at 540 eV. HSE06, DD-PBE0 and HISS are single points at those structures, at 510 eV. DD-PBE0 has 1/ε∞ = 0.255 of exact exchange, by the film's calculated ε∞, and HISS is a double range-separated hybrid. An even number of electrons was relaxed without spin, and then tested for a lower magnetic state in r²SCAN, but not in the hybrids. \"HSE06, relaxed\" is no single point, but has each structure converged again in HSE06. At each charge DFT relaxed starting structures about the site. Where a first round of those gave a form of the wanted sort, with an even number of electrons, a learned potential proposed more. The lowest form of that sort was taken, which needn't be the lowest in the cell. Where hops were searched, it then settled, step by step, into any lower minimum that it reaches with its charge kept, either over less than 0.2 eV or, if that minimum is no hop away, by a way no higher than its lowest hop. The film wasn't annealed about it. Only the ion F⁻ was searched, between the film's atoms or in the place of an O that it pushes out. The first starts lay within about 3.5 Å of the chosen O, and were followed wherever they relaxed to. A formation energy has the Fermi level at the same method's conduction edge, counts F from ½F₂ at rest, and has Kumagai and Oba's correction for a charge's images. The edges are from a 2×2×2 mesh through Γ. Electrons that spread over more than a quarter of the atoms are the band's, and give no value. Atoms' charges and spins, lengths and harmonic wavenumbers are r²SCAN's, the last with all but the defect's own atoms held. A free energy adds the ideal gases, those atoms' modes and an O₂'s spin states, less the chosen O's three modes for each O of the film that those atoms include or replace, and no other change in the film's vibrations or edges. To see whether the glass itself had relaxed, each of r²SCAN's forms was undone and relaxed, which can miss a gain. A form one hop away wasn't, and may include one. It's the end of a hop that was recorded, and others may end lower. In, Ga and Zn count as bonded to O, F or N within 2.65, 2.35 and 2.5 Å, and to Cl within 0.35 more. Two anions are bonded within 2.1 Å, or 2.3 with Cl. A metal's count of O leaves out an added O₂. Its bond to O is broken or made if it passes that length by 0.15 Å on both sides. Coordinates are in Å from the middle of the defect's anions, or from the O that has most of a lone hole, as are a form's distances to the chosen site and to other forms. The film's change leaves out any atom that is added or taken out, with its bonds.", "film's_making": "The film is modelled by 6 cubic, periodic and stoichiometric cells of 168 atoms, with no surface and no hydrogen of their own. A learned potential cooled each from a melt, at 10 K/ps from 1,900 to 700 K, at no pressure. 2 more of this film's cells were dropped for beginning to crystallise. r²SCAN relaxed the cells to zero pressure, though a cube keeps a shear stress of about 1 GPa, and aged them: it put a vacancy (neutral, and +2) or a proton at each O, or a hydride beside each metal atom, relaxed, undid that and relaxed again, and kept any form that was over 0.04 eV lower with no O–O or metal–metal bond. A wider search can still find lower ones. A sputtered or ALD film isn't made so, and its structure may differ.", "known_errors": "At 30 sites of ten such defects in three compositions, r²SCAN's search was repeated with up to twice the starts and other random shakes. Of their 55 forms, 51 kept their energy within 0.05 eV. The other four differed by 0.3 to 0.5 eV (20 to 35% of r²SCAN's mean gap), two each way, so a search can miss a lower form. In cells four times as large, relaxed again in r²SCAN at the lower cutoff and with no new search, 55 formation energies moved by 0.13 eV, and 39 levels by 0.12 (root mean squares; both about 9% of that gap). Those of charged added O, of two holes and of two trapped electrons moved by up to 0.5. At the same structures, 16 r²SCAN levels differed in VASP by 0.04 eV, and 47 formation energies by 0.08 (root mean squares; 3 and 6% of that gap).", "lab_check": "No energy or level of this defect in an amorphous film was compared with a measurement, so those and their trends with composition are unchecked. In crystals, the enthalpies of making ZnF₂ and GaF₃ from their metals' oxides and F₂, with O₂ given off, were compared with measured ones, at 298 K and with r²SCAN's harmonic modes. HSE06's were 2.5% off (0.05 eV for each F; a root mean square), within our bar of 0.2 eV, r²SCAN's and DD-PBE0's 3%, and HISS's 6%. HSE06's gap of amorphous InGaZnO₄ is 21% under measured ones, and DD-PBE0's and HISS's are 8 to 9% over.", "cell": {"atoms": "In40 Ga8 Zn24 O96", "side_Å": 12.96, "film's_density_g/cm³": 6.31}, "site": "cell 3, site 114, an O that was chosen at random, apart from its cell's others", "cell's_gap_eV": {"r²SCAN": 0.97, "HSE06": 2.04, "DD-PBE0": 2.78, "HISS": 2.94, "HSE06, relaxed": 2.08}, "calculated_static_permittivity_in_the_correction": 14.3, "charges": [{"charge": "−1", "starting_structures": "54", "it_is": "a fluoride ion", "its_anions": [{"atom": "F", "its_metals_(and_how_many_O_each_has)": "In at 2.23 Å (5 O), In at 2.27 Å (5 O), In at 2.32 Å (4 O)", "Bader_charge_e": -0.8}], "from_the_chosen_site_Å": 4.38, "film's_change": {"furthest_move": "O by 1.18 Å", "move_over_0.5_Å": "2 O, 1 Zn and 1 In", "bonds_broken": "2 In–O and 1 Zn–O", "bonds_made": "2 In–O and 1 Zn–O"}, "atoms_within_3.5_Å_xyz": "F 0.00 0.00 0.00; In 2.15 0.04 -0.56; In -1.15 -1.95 0.13; In -0.01 2.22 0.67; O 1.92 1.57 1.07; O -1.38 2.13 -1.00; O 2.15 -1.68 0.56; O 1.39 1.40 -2.01; O -0.67 -1.72 2.15; O -2.79 -0.54 0.47; O -0.95 -1.71 -2.12; Zn -2.84 0.68 -1.02; O -1.50 1.86 2.00; In 1.37 -1.54 2.54", "its_own_atoms'_wavenumbers_cm⁻¹": [347, 278, 203], "formation_energy_eV": {"r²SCAN": -2.53, "HSE06": -2.39, "DD-PBE0": -2.74, "HISS": -3.03, "HSE06, relaxed": -2.42}, "of_which_the_images'_correction_in_r²SCAN_eV": 0.08, "to_add_for_a_free_energy_eV": {"against": "1 bar of F₂", "100 °C": 0.32}}], "note_on_the_runs": "A run of rough relaxations has up to four, with the time of all and the steps of the longest.", "run_times": ["rough r²SCAN relaxations of a search, in our DFT code, 16 runs (168 to 169 atoms): 100 to 1,282 s each on 4 vCPUs (AMD EPYC, Intel Xeon).", "relaxations with a learned potential, and not DFT (169 atoms): 7 s on one shared H100.", "r²SCAN relaxation and single point, in our DFT code, 3 runs (168 to 169 atoms): 168 to 267 s each on 8 vCPUs (AMD EPYC).", "single points in HSE06, DD-PBE0, HISS, with the search for lower states, in our DFT code (169 atoms): 41 s on one H100.", "HSE06 relaxation and single point, in our DFT code (169 atoms): 22 s on one H100.", "r²SCAN force constants by finite differences, in our DFT code, 2 runs (168 to 169 atoms): 159 to 478 s each on 8 vCPUs (AMD EPYC, Intel Xeon).", "the molecule F₂ in each method, with its modes, in our DFT code (2 atoms): 210 s on 8 vCPUs (AMD EPYC 9755).", "rough r²SCAN relaxations of a search, in our DFT code (168 atoms): 79 s on 8 vCPUs (AMD EPYC).", "single points in HSE06, DD-PBE0, HISS, with the search for lower states, in our DFT code (168 atoms): 52 s on one H200.", "HSE06 relaxation and single point, in our DFT code (168 atoms): 21 s on one H200.", "single points in r²SCAN, HSE06, DD-PBE0, HISS, with the search for lower states, in our DFT code (168 atoms): 120 s on one H200.", "single points in HSE06, with the search for lower states, in our DFT code (168 atoms): 35 s on one H200."]}